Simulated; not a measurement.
{"formula": "PrI2Cl", "space_group": "Cmcm", "property": "one free layer's structure and bands, and the energy to peel it off the crystal", "method": {"name": "r²SCAN+rVV10, with HSE06 for the gap that is marked so", "program": "our DFT code", "known_error": "In our tests its exfoliation energies lay within the wide scatter of measurements for three crystals and 35% under the one measurement for a fourth, the gaps of 11 monolayers were on average a fifth narrower than tunnelling spectra give on a substrate (which itself narrows them), and the ionisation energies of three dichalcogenides were within 0.15 eV of the usual values on a substrate, so that with the narrow gaps their affinities came out 0.4 to 0.6 eV too large, while wide-gap BN's ionisation energy was 1.5 eV too small. Those tests were all without HSE06."}, "notes": ["The band edges leave out the 4f levels of Pr, which may really lie in the gap and set the ionisation energy or the affinity.", "The layer's values leave out spin–orbit coupling, which can narrow a gap by several tenths of an eV, and move its edges, where they have I states.", "The shortest contact between the crystal's layers is I–I.", "The layer was relaxed with about 14 Å of vacuum between its images, keeping its symmetry, and wasn't tested for distortions or unstable vibrations. Its cell is converged to about 0.3% by its stress, with any steps made between relaxations in fixed cells.", "The space group and the ground state are the bulk crystal's, as are the sizes of the errors in the later notes, though their warnings about the method hold for the layer too.", "The remaining notes are on the crystal's structure and ground state.", "Pr is calculated as trivalent, with its 4f electrons held in the core, so their moment and levels are left out. Its PAW file is pslibrary's, regenerated with an added f projector that was set by agreement with VASP.", "The gap in r²SCAN+rVV10 is usually too narrow, but the 4f levels that are left out, above all Pr's and Tb's, can really lie inside a wide gap, and make the real one narrower still.", "With spin–orbit coupling a gap in r²SCAN+rVV10 is usually too narrow, so it needn't be nearer the real one than the gap without.", "The ground state's values with spin–orbit coupling are our DFT code's without it, plus the changes that VASP finds in r²SCAN, since our DFT code can't add it with our PAW files that hold 4f electrons in the core."], "caution": "Some of these results are doubtful; see the notes after them.", "structure": {"free_layer": {"layer_group_in_its_standard_setting": "pmmn", "cell": {"a": 4.236, "b": 9.795, "gamma": 90.0}, "columns": ["element", "x", "y", "height_Å"], "atoms": [["Pr", 0.75, 0.25, -0.08], ["Pr", 0.25, 0.75, 0.08], ["I", 0.75, 0.5592, -1.595], ["I", 0.75, 0.9408, -1.595], ["I", 0.25, 0.0592, 1.595], ["I", 0.25, 0.4408, 1.595], ["Cl", 0.25, 0.25, -1.873], ["Cl", 0.75, 0.75, 1.873]], "relaxed_in": "r²SCAN+rVV10"}, "bulk_crystal": {"cell": {"a": 4.213, "b": 13.7, "c": 9.821}, "sites": [["Pr", "4c", 0, 0.2388, 0.25], ["I", "8f", 0, 0.1369, 0.5624], ["Cl", "4c", 0, 0.6055, 0.25]], "relaxed_in": "r²SCAN+rVV10", "starting_structure": "a calculated one from the Alexandria database"}}, "values": {"exfoliation_energy_meV_per_Å2": 11.5, "exfoliation_energy_meV_per_atom": 60, "exfoliation_energy_from_a_better_stacking_meV_per_Å2": 12.5, "layer_band_gap_eV": 3.19, "layer_gap_is_direct": true, "layer_valence_top_at": "Γ", "layer_conduction_bottom_at": "Γ", "layer_band_gap_hse06_eV": 3.8, "layer_ionisation_energy_eV": 6.71, "layer_electron_affinity_eV": 3.52, "layer_magnetic_order_without_4f_moments": "none", "layer_thickness_between_outermost_nuclei_Å": 3.75, "layer_strain_when_freed_percent": {"least": -0.3, "greatest": 0.5}, "layer_spacing_in_the_crystal_Å": 6.85, "shortest_contact_between_layers_Å": 3.95}, "ground_state": {"method": "r²SCAN+rVV10", "program": "our DFT code", "energy_above_hull_meV_per_atom": 26, "magnetic_order_without_4f_moments": "none"}, "notes_on_the_results": {"notes": ["By an estimate from runs of rigid layers, the crystal would gain 1.0 meV/Å² by sliding its layers to another stacking.", "Where the edges lie is less sure than the gap, since other valleys may come close.", "In HSE06, by our DFT code, at the same positions and without spin–orbit coupling, the layer's gap is 3.80 eV, direct or nearly so. The crystal's gap in HSE06 is 3.38 eV.", "The remaining notes are on the crystal's structure and ground state.", "The ground state's band edges weren't searched for again with spin–orbit coupling, so its gap with that may be too wide."]}, "run_times": {"this_property": ["Our DFT code, r²SCAN+rVV10 single point, 10 runs (8 atoms): from 12 s to 41 s (both of those: 72 k-points) on 4 vCPUs (Intel Xeon), summing to 4.1 min.", "Our DFT code, r²SCAN+rVV10 relaxation in a fixed cell, 4 runs (8 atoms, 18 k-points, cell with vacuum): from 26 s to 29 s (both of those: 5 steps) on 4 vCPUs (Intel Xeon), summing to 1.8 min.", "Our DFT code, r²SCAN+rVV10 single point with band energies (8 atoms, 18 k-points, bands at 32 k-points, cell with vacuum): 13 s on 16 vCPUs (Intel Xeon).", "Our DFT code, r²SCAN+rVV10 single point with band energies (8 atoms, 18 k-points, bands at 16 k-points, cell with vacuum): 44 s on 4 vCPUs (Intel Xeon).", "Our DFT code, HSE06 single point with band energies (8 atoms, 10 k-points, bands at 2 k-points, cell with vacuum): 80 s on 32 vCPUs (Intel Xeon).", "Our DFT code, HSE06 single point with band energies (8 atoms, 48 k-points, bands at 1 k-point): 91 s on 16 vCPUs (Intel Xeon).", "Together these used 97 vCPU-minutes."]}}